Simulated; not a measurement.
{"formula": "GdScS3", "space_group": "Pnma", "property": "the gap and the moments in HISS, a hybrid with two range separations", "method": {"name": "a middle-range hybrid, starting from the crystal as relaxed in r²SCAN", "program": "dft", "run_in": "HISS", "in_general": "HISS has exact exchange only at middle range (Lucero et al., 2012). Spin–orbit coupling and zero-point motion are left out. Allowing for those, in our tests it usually beat HSE06 in main-group semiconductors above 1.5 eV (tetrahedral ones mostly within 0.3), copper and silver halides, and wide-gap ionic crystals, though there it stays too narrow. Narrower gaps were too wide, and transition-metal oxides' by up to 3 eV. The DFT code gives the levels and the moments, and our own scripts find the band edges among them.", "caveats": ["The authors of HISS fitted its three parameters partly to the band gaps of a small set of solids, and this crystal may have been among them."]}, "notes": ["The DFT code calculated the crystal as relaxed in r²SCAN, with no atom moved and in its magnetic order, in HISS, which has exact exchange only at middle range, on PBE: at most 36%, where two electrons are 0.8 Å apart, and none where they meet or are far apart."], "values": {"band_gap_by_HISS_in_eV": 3.25, "excess_of_the_least_direct_gap_over_the_band_gap_by_HISS_in_eV": 0.16}, "structure": {"cell": {"a": 7.055, "b": 9.525, "c": 6.418}, "sites": [["Gd", "4c", 0.0993, 0.25, 0.4611], ["Sc", "4a", 0, 0, 0], ["S", "4c", 0.4549, 0.25, 0.6396], ["S", "8d", 0.1855, 0.5681, 0.6769]], "relaxed_in": "r²SCAN", "starting_structure": "a measured one from the Crystallography Open Database"}, "notes_on_the_results": {"notes": ["Band gap (HISS): 3.25 eV, indirect, from Γ to the zone-boundary point k = (0.5, 0, 0.5). The least direct gap is 3.42 eV, at Γ. r²SCAN's own gap is 2.09 eV, and direct. Here k is in the reciprocal axes of the conventional cell.", "Moments in HISS: Gd 6.99 (6.97 before) μB, with a net moment of 0.00 μB per formula unit."]}, "run_times": {"this_calculation": ["HISS single point with band energies (20 atoms, 24 k-points, bands at 5 k-points, spin-polarised): 14 min on 16 vCPUs (Intel Xeon)."]}}